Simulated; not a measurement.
{"property": "capture of carriers at a defect's level", "host": "Hf₀.₅Zr₀.₅O₂ in hafnia's polar orthorhombic form, with Hf and Zr in alternate (001) planes", "formula": "HfZrO4", "space_group": "Pc", "defect": "C on a site of O next to Y on a site of Zr", "symbol": "C_O–Y_Zr", "level": "(0/-1)", "lies_on": "site 3 of O's 4 kinds (2 Hf and 2 Zr at a mean 2.19 Å in the crystal)", "method": "Every value is calculated by DFT, and not measured, in our plane-wave PAW DFT code. Each is under its method's name: the screened hybrid HSE06; DD-r²SCAN, which is r²SCAN with a share of 1/ε∞ = 0.205 of unscreened exact exchange; the middle-range hybrid HISS; or plain r²SCAN, whose gap is too narrow. The cell has 144 sites, on r²SCAN's lattice, with one mean-value k-point and smooth cutoffs centred on 510 eV (HSE06 and HISS) and 540 eV (DD-r²SCAN and r²SCAN). Each charge's start came from a search of many sites, shapes and spins in r²SCAN and HSE06, on an earlier build. HSE06 relaxed those starts. To find two states that a downhill path joins, one charge's structure is then given the other charge and relaxed. Each method relaxed both states at those spins, and followed each along the line through the minima, with closed shells kept unpolarised. Lower electronic states were searched for at both minima's structures, and not at the other points. The points take a looser SCF tolerance than the default, which moved a test's energy by under 0.2 meV. Where the carrier leaves its orbital on the defect, the difference of the two curves is extended as a straight line. Levels have Kumagai and Oba's correction (Phys. Rev. B 89, 195205), and count from that method's own band edges. The ions beyond the cell are added, as a second vibration that a point charge displaces, to the relaxation energies, Huang–Rhys factors, light, barriers and cross-sections. Cross-sections follow Alkauskas, Yan and Van de Walle (Phys. Rev. B 90, 075202), on each method's anharmonic curves. All take HSE06's electron–phonon coupling with the bands within 26 meV of the edge, uncorrected for the cell's charge, and a point charge's Sommerfeld factor at HSE06's harmonic mean mass. That analysis is by our own code. There is no spin–orbit coupling, dispersion term, vibrational entropy or narrowing of the gap by vibrations.", "lab_check": {"result": "This kind missed most of the marks that were set before it was compared with measurements. Only its levels passed. The figures are HSE06's, mostly for Si, Ge and GaN, and no gate oxide or silicon nitride was checked.", "levels": "Passed in HSE06 and DD-r²SCAN, and missed in the other two. 55 of 57 were found, and missed by 0.13 eV on average (10% of the gap), and by up to 0.67. DD-r²SCAN's missed by 0.13, HISS's by 0.18 and r²SCAN's by 0.28. Differences within a host missed by 0.14 eV, which is 90% of their mean size, though those over 0.2 eV had the right sign in 93% of pairs. The only three in oxides (Ga₂O₃ and ZnO) were all about 0.4 eV too shallow (34 to 71% of their depth). HSE06's gaps of GaN and AlN are 8% too narrow, and the other hybrids' 5 to 16% too wide. Oxides' gaps may be further off.", "relaxation_energies": "Missed. 20 were too large by 0.17 eV on average (53% of the measured mean), as an offset and not a factor, and the other hybrids' were larger still. In GaN about 0.07 eV of that comes from how the measured ones are defined. Changes within a host were good to 28%, and those over 0.1 eV had the right sign in 96% of pairs. Ten phonon energies were 37% too low, largely as they leave out the ions beyond the cell.", "light": "Missed. All 16 energies were too low, by 0.45 eV on average (17%; DD-r²SCAN's missed by 12% and HISS's by 11%) and by up to 1.3 in ZnO, though changes over 0.2 eV within a host all had the right sign. Ten widths in GaN were within 11% on average, but their order was unreliable.", "cross_sections": "Missed badly. 30 of 44 got a value. The 16 that release under three times their relaxation energy were off by a median factor of 10, and by up to 10⁵. The other 14 were off by a median factor of about 6,000, and by up to 10¹⁰ or more, nearly all too low, as were all 7 at attractive centres.", "barriers": "Missed. The cross-sections' own had a value for only 11, which missed by 0.02 eV on average, or as much as their size. Of the 16 classical barriers on the curves, 8 were under 0.1 eV, and the rest were 0.12 to 2.3 eV. So a high barrier or a small cross-section here doesn't show that the real capture is slow."}, "known_error": "A random sample, of 69 levels of 25 defects, was repeated in HSE06 in a cell about twice as large, at one k-point. In gaps over 2 eV the levels moved by 0.3% of the gap on average, the relaxation energies by 1.5% of their mean and the barriers by 5% of theirs. In narrower gaps those were 1.3%, 7% and 27%, the last mostly in a few cases. Cross-sections typically moved under twofold, but at worst by over 10⁵ (in Ge). By the later, fuller set of those repeats, about one in nine distances between the minima, and one in seven Huang–Rhys factors, moved by 10% or more. Searching 26 crossings in all coordinates changed their barriers by about 20% of their mean, and lowered 5 by over 0.1 eV. In a small cell, VASP's HSE06 repeated 172 sums of the two relaxation energies to 0.3% of their mean in the wider gaps, and to 0.5% in the narrower. In one more it ended in another electronic state, and was 55% higher. A barrier that rests on an extended curve is rough. Searching 61 defects again, with three times the random moves, found a lower state at 7 of their 183 stable charges (4%).", "definitions": "Q is the mass-weighted distance along the straight line from the higher charge's minimum (x = 0) to the lower's (x = 1). A charge's relaxation energy is its energy at the other's structure above its own minimum. Its phonon energy is from the cell's curvature along Q about that minimum, and its Huang–Rhys factor counts the phonons in its relaxation. A barrier on the curves is the least classical energy at which the two states meet, with the carrier at its band's edge. Tunnelling or a crossing off the line can make a real activation energy far lower, and a repulsive centre's field adds to it. Marcus's is (released − λ)²/4λ, for the mean relaxation energy λ, where the two are within twofold. A capture is inverted if it releases more than the final charge's relaxation energy. Light's energies are vertical ones, between the level and that band's edge. They're given where they lie in the gap and both charges keep the carrier on the defect, and don't show that it glows. A width is at half height, for a Gaussian. It takes one vibration along the line for all those in the cell, and so is narrower than they would give wherever soft and stiff ones both take part. A cross-section is for direct capture by many phonons alone, into one final structure, and is the coefficient over √(3kT/m), with the density-of-states mass. It leaves out capture through excited or hydrogen-like states, other vibrations, Auger capture and light, so a real one can be far larger. The carrier is taken to be in its band, though many oxides trap holes by themselves. A host's atom between the sites, with an empty site beside it, has sometimes just swung aside by about 1 Å, with its bonds whole. A small v is a vacancy.", "notes_with_values_in_HSE06_unless_they_name_another_method": ["In this host HSE06 traps a hole with no defect, about 0.35 eV from its band's edge. So a defect binds one only by as much as its level is deeper than that.", "Some of these results are doubtful; see the notes after them."], "band_gap_eV": {"HSE06": 5.62, "DD-r²SCAN": 6.33, "HISS": 6.49, "r²SCAN": 4.47}, "level_above_valence_band_eV": {"HSE06": 3.23, "DD-r²SCAN": 3.66, "HISS": 3.9, "r²SCAN": 2.47}, "distance_between_the_minima_u½Å": {"HSE06": 2.87, "DD-r²SCAN": 2.9, "HISS": 2.93, "r²SCAN": 2.82}, "longest_move_of_an_atom_Å": {"HSE06": 0.17, "DD-r²SCAN": 0.18, "HISS": 0.18, "r²SCAN": 0.18}, "part_of_each_relaxation_energy_from_ions_beyond_the_cell_eV": 0.29, "states": [{"charge": 0, "net_spin_μB": 1, "structure_in_HSE06": "One C lies 0.78 Å from a 4-fold site of O, with 1 O at 1.41 Å, 2 Hf at 2.14 to 2.53 Å, 1 Zr at 2.17 Å and 1 Y at 2.55 Å. One Y lies on a 7-fold site of Zr, with 7 O at 2.20 to 2.87 Å and 1 C at 2.55 Å. Those two atoms are 2.55 Å apart. Of the host's other atoms, these have drawn together: Hf–O from 3.28 to 2.68 Å.", "relaxation_energy_eV": {"HSE06": 1.17, "DD-r²SCAN": 1.2, "HISS": 1.26, "r²SCAN": 1.09}, "phonon_energy_meV": {"HSE06": 31, "DD-r²SCAN": 31, "HISS": 32, "r²SCAN": 30}, "Huang_Rhys_factor": {"HSE06": 32.0, "DD-r²SCAN": 33.0, "HISS": 34.0, "r²SCAN": 30.0}}, {"charge": -1, "net_spin_μB": 0, "structure_in_HSE06": "One C lies 0.63 Å from a 4-fold site of O, with 1 O at 1.56 Å, 1 Zr at 2.11 Å, 2 Hf at 2.11 to 2.32 Å and 1 Y at 2.44 Å. One Y lies on a 7-fold site of Zr, with 7 O at 2.22 to 2.93 Å and 1 C at 2.44 Å. Those two atoms are 2.44 Å apart.", "relaxation_energy_eV": {"HSE06": 1.13, "DD-r²SCAN": 1.17, "HISS": 1.23, "r²SCAN": 1.05}, "phonon_energy_meV": {"HSE06": 30, "DD-r²SCAN": 30, "HISS": 31, "r²SCAN": 29}, "Huang_Rhys_factor": {"HSE06": 32.0, "DD-r²SCAN": 33.0, "HISS": 34.0, "r²SCAN": 30.0}}], "electron_capture": {"reaction": "C_O–Y_Zr(0) + e⁻ → C_O–Y_Zr(-1)", "centre": "neutral", "energy_released_eV": {"HSE06": 2.39, "DD-r²SCAN": 2.67, "HISS": 2.6, "r²SCAN": 2.0}, "Marcus's_barrier_eV": {"HSE06": 0.33, "DD-r²SCAN": 0.47, "HISS": 0.37, "r²SCAN": 0.2}, "emitted_light_eV": {"HSE06": 1.26, "DD-r²SCAN": 1.5, "HISS": 1.37, "r²SCAN": 0.94}, "its_width_at_0_K_eV": {"HSE06": 0.51, "DD-r²SCAN": 0.52, "HISS": 0.53, "r²SCAN": 0.49}, "absorbed_light_that_frees_the_carrier_eV": {"HSE06": 3.55, "DD-r²SCAN": 3.87, "HISS": 3.86, "r²SCAN": 3.09}, "direct_multiphonon_cross_section_at_300_K_cm²": {"HSE06": 7.5e-19, "DD-r²SCAN": 2.6e-20, "HISS": 3e-19, "r²SCAN": 2.4e-17}, "its_range_among_the_hybrids_in_decades": 1.5, "in_HSE06": {"coupling_eV_per_u½Å": 0.019, "coupling_taken_at": "C_O–Y_Zr(-1)", "Sommerfeld_factor_at_300_K": 1.0, "coefficient_at_300_K_cm³_per_s": 6.5e-12, "cross_section_cm²": {"150 K": 1.8e-19, "450 K": 3.2e-18}, "its_activation_energy_near_300_K_eV": 0.08}}, "hole_capture": {"reaction": "C_O–Y_Zr(-1) + h⁺ → C_O–Y_Zr(0)", "centre": "attractive", "energy_released_eV": {"HSE06": 3.23, "DD-r²SCAN": 3.66, "HISS": 3.9, "r²SCAN": 2.47}, "Marcus's_barrier_eV": {"HSE06": 0.94, "DD-r²SCAN": 1.3, "HISS": 1.41, "r²SCAN": 0.46}, "emitted_light_eV": {"HSE06": 2.06, "DD-r²SCAN": 2.46, "HISS": 2.64, "r²SCAN": 1.38}, "its_width_at_0_K_eV": {"HSE06": 0.52, "DD-r²SCAN": 0.53, "HISS": 0.54, "r²SCAN": 0.5}, "absorbed_light_that_frees_the_carrier_eV": {"HSE06": 4.36, "DD-r²SCAN": 4.83, "HISS": 5.13, "r²SCAN": 3.52}, "doubts_on_the_cross_section": "An attractive centre often captures much faster through its hydrogen-like states.", "direct_multiphonon_cross_section_at_300_K_cm²": {"HSE06": 1.9e-24, "DD-r²SCAN": "under 1e-24", "HISS": "under 1e-24", "r²SCAN": 6.5e-20}, "in_HSE06": {"coupling_eV_per_u½Å": 0.0041, "coupling_taken_at": "C_O–Y_Zr(0)", "Sommerfeld_factor_at_300_K": 9.0, "coefficient_at_300_K_cm³_per_s": 1.4e-17, "cross_section_cm²": {"150 K": "under 1e-24", "450 K": 4.2e-23}, "its_activation_energy_near_300_K_eV": 0.17}}, "agreement_between_methods": {"the_level_lies": {"in the gap's upper half": "HSE06, DD-r²SCAN, HISS and r²SCAN"}, "the_lower_barrier_on_the_curves_is": {"the electron's": "HSE06, DD-r²SCAN, HISS and r²SCAN"}, "the_electron's_capture_is": {"inverted": "HSE06, DD-r²SCAN, HISS and r²SCAN"}, "the_hole's_capture_is": {"inverted": "HSE06, DD-r²SCAN, HISS and r²SCAN"}, "range_of_λ_among_the_hybrids_as_percent_of_its_mean": 8}, "atoms_in_HSE06": {"orbital_that_takes_the_carrier": "By Löwdin's projections at x = 0.5 and one k-point, which can make like atoms differ, it has 47% on C1 (mostly p), 11% on O1 (mostly p), 10% on Hf2 (mostly d) and 8% on Zr1 (mostly d), and 2% on the half of the atoms that is furthest from the defect.", "bonds_and_near_distances_that_change_most_Å_from_0_to_-1": ["Hf2–C1 2.530 → 2.319", "Hf1–O11 2.685 → 2.893", "O1–C1 1.412 → 1.565", "C1–Y1 2.552 → 2.441", "O1–Hf3 2.414 → 2.314", "Hf2–O10 2.107 → 2.198"], "columns": "atom | place at x = 0, in Å from the defect's middle | move to x = 1, in Å | moments at x = 0 and 1, in μB | Bader charges likewise", "nearest_atoms": ["C1 | 0.71 0.84 0.65 | 0.06 -0.16 -0.01 | 0.46 0.00 | -0.58 -1.09", "Y1 | -0.71 -0.84 -0.65 | 0.02 0.03 0.00 | 0.04 0.00 | 2.27 2.25", "O1 | 1.19 2.11 1.04 | 0.08 -0.02 0.05 | 0.15 0.00 | -1.26 -1.23", "Hf1 | -0.79 1.58 1.98 | 0.08 -0.06 -0.09 | 0.03 0.00 | 2.63 2.62", "Zr1 | 2.00 1.46 -0.98 | -0.07 -0.01 0.03 | 0.06 0.00 | 2.60 2.57", "O2 | 0.12 -2.65 -1.60 | 0.00 0.00 0.02 | 0.00 0.00 | -1.38 -1.38", "O3 | -1.43 -1.90 1.21 | 0.01 0.00 0.01 | 0.00 0.00 | -1.38 -1.39", "O4 | -1.88 0.54 -2.06 | -0.01 0.01 -0.01 | 0.00 0.00 | -1.41 -1.41", "O5 | -2.57 -1.92 -1.54 | -0.01 0.00 0.00 | 0.00 0.00 | -1.36 -1.37", "O6 | -2.18 0.50 0.60 | 0.00 0.00 -0.01 | 0.01 0.00 | -1.39 -1.39", "O7 | 0.87 0.14 -2.11 | -0.02 0.00 -0.03 | 0.01 0.00 | -1.39 -1.39", "O8 | 0.74 0.08 3.06 | 0.00 -0.02 0.08 | 0.04 0.00 | -1.37 -1.37", "Hf2 | 2.22 -0.85 1.76 | -0.03 0.07 -0.04 | 0.10 0.00 | 2.72 2.69", "O9 | 3.29 0.46 0.42 | 0.07 0.04 -0.01 | 0.01 0.00 | -1.38 -1.38", "Hf3 | 2.21 4.18 1.76 | -0.02 -0.07 0.00 | 0.01 0.00 | 2.78 2.78", "O10 | 2.69 -1.90 3.53 | -0.01 0.01 0.03 | 0.01 0.00 | -1.37 -1.37", "O11 | -2.51 3.05 3.43 | -0.04 0.05 0.05 | 0.00 0.00 | -1.40 -1.39"]}, "curves_in_HSE06": {"columns": "x | Q in u½Å | the cell's energy in eV above its own minimum, of C_O–Y_Zr(0) | of C_O–Y_Zr(-1). Brackets mark a point that the curve leaves out, as one charge's electrons are changing their state there or before it, and a dash one that wasn't obtained.", "points": ["-1.57 | -4.51 | 2.616 | (5.187)", "-1.18 | -3.37 | 1.415 | (3.867)", "-0.79 | -2.26 | 0.612 | 2.657", "-0.39 | -1.12 | 0.147 | 1.627", "0.00 | 0.00 | 0.000 | 0.845", "0.25 | 0.72 | 0.057 | 0.477", "0.50 | 1.43 | 0.226 | 0.213", "0.75 | 2.15 | 0.502 | 0.054", "1.00 | 2.87 | 0.881 | 0.000", "1.40 | 4.03 | 1.705 | 0.143", "1.83 | 5.24 | 2.824 | 0.606", "2.25 | 6.45 | 4.188 | 1.409", "2.68 | 7.69 | (5.710) | 2.612"]}, "host_crystal": {"primitive_cell_Å": ["0.0000 5.0511 0.0000", "-0.0077 0.0000 5.0781", "5.2654 0.0000 -0.0080"], "supercell_matrix": [[-2, 1, -1], [1, -2, -1], [-1, -2, 1]], "nearest_image_Å": 12.5, "means_over_directions_in_r²SCAN": {"optical_permittivity": 4.88, "static_permittivity": 23.6, "mean_longitudinal_optical_phonon_meV": 83}, "masses_of_one_band_and_valley_in_HSE06": {"electron": {"density_of_states": 1.8, "harmonic_mean": 1.8}, "hole": {"density_of_states": 2.5, "harmonic_mean": 1.7}}}, "notes_on_the_results": {"notes_with_values_in_HSE06_unless_they_name_another_method": ["This C_O–Y_Zr(0) lies 0.08 eV above the lowest that was found at that charge, which lies on site 2 of O's 4 kinds (2 Hf and 1 Zr at a mean 2.11 Å in the crystal). The level between the two charges' lowest states, which needs a change of site, is at 3.31 eV from the valence band's edge.", "C_O–Y_Zr(0) is never the lowest charge (a negative U), by at least 0.01 eV: +1 and -1 are equal at 3.32 eV from the valence band's edge, though their lowest states and its own aren't all on one kind of site."]}, "run_times": ["HSE06 relaxation and search for lower electronic states in our DFT code, 4 runs (144 atoms): 30 to 42 s each on one H100.", "HSE06 in our DFT code: both charges' relaxations, the points of both curves, and the searches for lower electronic states (144 atoms): 258 s on one H100.", "HSE06 relaxation of the perfect supercell, and band edges in the primitive cell, in our DFT code (144 atoms): 24 s on one H200.", "HSE06 electron–phonon couplings with the band edges in our DFT code (144 atoms): 159 s on one H100.", "DD-r²SCAN in our DFT code: both charges' relaxations, the points of both curves, and the searches for lower electronic states (144 atoms): 332 s on one H100.", "DD-r²SCAN relaxation of the perfect supercell, and band edges in the primitive cell, in our DFT code (144 atoms): 24 s on one H200.", "HISS in our DFT code: both charges' relaxations, the points of both curves, and the searches for lower electronic states (144 atoms): 320 s on one H100.", "HISS relaxation of the perfect supercell, and band edges in the primitive cell, in our DFT code (144 atoms): 34 s on one H200.", "r²SCAN in our DFT code: both charges' relaxations, the points of both curves, and the searches for lower electronic states (144 atoms): 1,528 s on 32 vCPUs (AMD EPYC 9755).", "r²SCAN relaxation of the perfect supercell, and band edges in the primitive cell, in our DFT code (144 atoms): 17 s on 32 vCPUs (AMD EPYC)."]}